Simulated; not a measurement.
{"formula": "C12H11Br2NO4", "space_group": "P-1", "property": "orbital make-up of the electronic states", "method": {"name": "r²SCAN+rVV10, with Löwdin's projections of the states", "program": "our DFT code", "known_error": "In our tests on 61 crystals, our DFT code and VASP agreed within 0.05 eV on a centre and 1 point on a share nine times in ten, but another choice of orbitals often changes a share by 10 to 60% of itself, and typically moves a centre by 0.1 eV, or by 0.3 for an early metal's d and 0.7 for a metal's p."}, "notes": ["Our DFT code projects the states on free atoms' orbitals, made orthogonal by Löwdin's method, and our own script averages over energy, so counts and shares are approximate.", "A shell's centre is the mean energy of the middle 80% of its filled states, over all its element's atoms, and its marks are the means around their 10% and 90% points. Its count includes its share of the bonds, so a formally empty shell has one too.", "Energies are from the valence-band top, and states are counted down to −12 eV. A shell may have gaps between its marks, so its centre is a mean and needn't be a level. Weight in a distant band can pull a mark far out, and the centre too.", "The shares of the highest filled and the lowest empty state are means over any states that are degenerate with them. Those within 0.3 eV can differ, since a flatter band nearby can outweigh that state.", "The rest of the states lies in shells that aren't named, such as most elements' outer s, or in no orbital, as between the atoms.", "These states are calculated without spin–orbit coupling, which would split Br 4p.", "The remaining notes are on the crystal's structure and ground state.", "In a crystal of molecules, the gap in r²SCAN+rVV10 was typically 35 to 45% narrower than by G₀W₀ in our tests."], "caution": "Some of these results are doubtful; see the notes after them.", "values": {"filled_shells": {"C 2p": {"electrons_per_atom": 2.6, "centre_eV": -4.9, "lower_mark_eV": -8.7, "upper_mark_eV": -1.5}, "H 1s": {"electrons_per_atom": 0.7, "centre_eV": -4.78, "lower_mark_eV": -8.8, "upper_mark_eV": -2.7}, "O 2p": {"electrons_per_atom": 4.5, "centre_eV": -3.27, "lower_mark_eV": -6.9, "upper_mark_eV": -0.4}, "N 2p": {"electrons_per_atom": 3.5, "centre_eV": -5.47, "lower_mark_eV": -10.2, "upper_mark_eV": -0.6}, "Br 4p": {"electrons_per_atom": 5.0, "centre_eV": -2.14, "lower_mark_eV": -5.3, "upper_mark_eV": -0.6}}, "shares_within_0.3_eV_of_the_valence_band_top_percent": {"O 2p": 46, "C 2p": 29, "Br 4p": 16, "N 2p": 4, "H 1s": 2, "the rest": 2}, "shares_within_0.3_eV_of_the_conduction_band_bottom_percent": {"C 2p": 78, "O 2p": 16, "Br 4p": 1, "H 1s": 1, "the rest": 4}, "shares_of_the_highest_filled_state_percent": {"O 2p": 41, "C 2p": 30, "Br 4p": 21, "N 2p": 4, "H 1s": 1, "the rest": 2}, "shares_of_the_lowest_empty_state_percent": {"C 2p": 77, "O 2p": 15, "H 1s": 1, "Br 4p": 1, "the rest": 5}}, "structure": {"cell": {"a": 7.294, "b": 8.749, "c": 10.775, "alpha": 79.33, "beta": 76.13, "gamma": 82.75}, "sites": [["C", "2i", 0.021, 0.355, 0.167], ["C", "2i", 0.1783, 0.5822, 0.8358], ["C", "2i", 0.1907, 0.1665, 0.6574], ["C", "2i", 0.1991, 0.1141, 0.7855], ["C", "2i", 0.2165, 0.0657, 0.5682], ["C", "2i", 0.235, 0.9542, 0.8264], ["C", "2i", 0.2432, 0.8957, 0.9643], ["C", "2i", 0.2545, 0.9081, 0.6102], ["C", "2i", 0.2642, 0.849, 0.7382], ["C", "2i", 0.2958, 0.958, 0.1546], ["C", "2i", 0.4138, 0.522, 0.2429], ["C", "2i", 0.4859, 0.3539, 0.2547], ["H", "2i", 0.0352, 0.3016, 0.2645], ["H", "2i", 0.0674, 0.267, 0.1036], ["H", "2i", 0.1111, 0.4505, 0.1306], ["H", "2i", 0.1662, 0.9104, 0.2137], ["H", "2i", 0.1781, 0.196, 0.8528], ["H", "2i", 0.2134, 0.1098, 0.468], ["H", "2i", 0.2667, 0.5283, 0.2963], ["H", "2i", 0.3229, 0.0613, 0.1876], ["H", "2i", 0.4142, 0.8689, 0.1566], ["H", "2i", 0.4199, 0.5724, 0.1416], ["H", "2i", 0.4998, 0.5898, 0.2787], ["O", "2i", 0.2217, 0.7627, 0.0184], ["O", "2i", 0.2223, 0.4511, 0.8852], ["O", "2i", 0.2766, 0.0085, 0.0226], ["O", "2i", 0.3804, 0.249, 0.292], ["N", "2i", 0.3177, 0.6869, 0.7732], ["Br", "2i", 0.1456, 0.3821, 0.5982], ["Br", "2i", 0.297, 0.7718, 0.487]], "relaxed_in": "r²SCAN+rVV10", "starting_structure": "a measured one from the Crystallography Open Database"}, "ground_state": {"method": "r²SCAN+rVV10", "program": "our DFT code", "energy_above_hull_meV_per_atom": 272, "magnetic_order": "none"}, "notes_on_the_results": {"notes": ["What a shell has below the lowest energy that is counted, as in the 2s bands of N, O and F, is left out, so its count can be short. That limit may run through a band here, so the marks and centres of N 2p may depend on it.", "The remaining notes are on the crystal's structure and ground state.", "Its volume ends 6% smaller than in the measured structure from which it began. The calculation leaves out thermal and zero-point expansion."]}, "run_times": {"this_property": ["Our DFT code, r²SCAN+rVV10 single point with density of states (60 atoms, 36 k-points, 336-point k-mesh for the density of states): 3.4 min on 16 vCPUs (AMD EPYC)."]}}